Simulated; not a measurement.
{"formula": "BaCuBr3", "space_group": "P2_1/c", "property": "electric field gradients and quadrupole couplings", "method": {"name": "r²SCAN+rVV10", "program": "dft", "known_error": "In our tests on 74 crystals, 83 quadrupole couplings of various elements lay typically 10% from the measured ones, and within 25% four times in five, though small ones can be far off."}, "notes": ["The gradients are for atoms at rest. Vzz is the tensor's principal value of largest size. A coupling is the size of eQVzz/h, for the isotope's tabulated quadrupole moment Q (Stone, IAEA, INDC(NDS)-0833, 2021). A site's number counts its element's sites in the structure's order.", "The remaining notes are on the crystal's structure and ground state.", "r²SCAN binds monovalent Cu in halides too weakly against divalent Cu and the metal, by 0.3 to 0.5 eV for each Cu atom in our tests against measurement. So it makes the real CuCl, CuBr and CuI unstable, and halides with less Cu too stable.", "r²SCAN+rVV10 puts Cu's and Ag's filled d levels too high, so such a compound's gap is typically 1 to 2 eV too narrow, and can close."], "values": {"sites": {"Ba": {"Vzz_1e21_V_per_m2": 5.54, "asymmetry": 0.23, "isotope": "137Ba", "quadrupole_coupling_size_MHz": 31.6, "highest_NQR_line_MHz": 15.9}, "Cu": {"Vzz_1e21_V_per_m2": 4.1, "asymmetry": 0.61, "Vzz_axis": "at 66° to its shortest bond (to Br)", "isotope": "63Cu", "quadrupole_coupling_size_MHz": 21.8, "highest_NQR_line_MHz": 11.6}, "Br1": {"Vzz_1e21_V_per_m2": 14.2, "asymmetry": 0.67, "isotope": "79Br", "quadrupole_coupling_size_MHz": 106, "highest_NQR_line_MHz": 56.8}, "Br2": {"Vzz_1e21_V_per_m2": 9.6, "asymmetry": 0.44, "isotope": "79Br", "quadrupole_coupling_size_MHz": 71.6, "highest_NQR_line_MHz": 37.0}, "Br3": {"Vzz_1e21_V_per_m2": 17.9, "asymmetry": 0.59, "isotope": "79Br", "quadrupole_coupling_size_MHz": 134, "highest_NQR_line_MHz": 70.7}}}, "structure": {"cell": {"a": 6.65, "b": 9.135, "c": 11.766, "beta": 124.46}, "sites": [["Ba", "4e", 0.1816, 0.1139, 0.2572], ["Cu", "4e", 0.0926, 0.6224, 0.0241], ["Br", "4e", 0.0922, 0.1642, 0.9512], ["Br", "4e", 0.3279, 0.6919, 0.9361], ["Br", "4e", 0.3085, 0.0303, 0.7233]], "relaxed_in": "r²SCAN+rVV10", "starting_structure": "a calculated one from the Alexandria database"}, "ground_state": {"method": "r²SCAN+rVV10", "program": "dft", "energy_above_hull_meV_per_atom": 23, "magnetic_order": "none"}, "notes_on_the_results": {"notes": ["By Löwdin's projections, Cu's d orbitals hold 9.87 electrons, and dxy + dx²−y² − (dxz + dyz)/2 − dz² is −0.01, with z along the axis of Vzz. These counts move charge from anions to cations, so they compare only between sites with like neighbours, and to about 0.03 electron. A positive imbalance makes Vzz more positive, but uneven p orbitals, which aren't counted, often outweigh it."]}, "run_times": {"this_property": ["r²SCAN+rVV10 single point with electric field gradients (20 atoms, 72 k-points): 26 s on 16 vCPUs (Intel Xeon).", "r²SCAN+rVV10 single point (20 atoms, 72 k-points): 34 s on 16 vCPUs (Intel Xeon).", "Together these used 16 vCPU-minutes."]}}